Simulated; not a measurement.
{"series": "As on Se in 2H-MoSe₂", "what_changes": "the dopant's concentration, and with it the shape of its ordered array", "about": "These values are gathered from the members' own records, and the series may have further members that aren't given here. A pair of members is compared in the methods that have both. The methods disagree on it if two put it in opposite orders, each by more than any stated margin, and it's otherwise too close to tell if one is within that margin. Signs are counted likewise. A percentage is null where the mean size is within the margin. Agreement between methods doesn't show that they're right.", "quantities": [{"quantity": "free electrons for each dopant, with holes negative", "methods_and_checks": ["Plane-wave PAW calculations in VASP 6.6.1 (our patched build) of ordered supercells with the undoped lattice, on r²SCAN's structures (with rVV10 in a layered host), with no spin–orbit coupling. Our own script unfolds their bands onto the host's."], "members": [{"member": "1% of the Se sites (3.2×10²⁰ cm⁻³)", "r²SCAN": -1.0, "TASK": -1.0, "LAK": -1.0}, {"member": "1.56% of the Se sites (5.0×10²⁰ cm⁻³)", "r²SCAN": -1.0, "TASK": -1.0, "LAK": -1.0}, {"member": "2.08% of the Se sites (6.7×10²⁰ cm⁻³)", "HSE06": -1.0, "r²SCAN": -1.0, "TASK": -1.0, "LAK": -1.0}, {"member": "6.25% of the Se sites (2.0×10²¹ cm⁻³)", "HSE06": -1.0, "r²SCAN": -1.0, "TASK": -1.0, "LAK": -1.0}], "agreement": {"margin": 0.15, "all methods": {"on_each_member's_sign": {"agree": 4, "disagree": 0}, "on_each_pair's_order": {"agree": 0, "disagree": 0, "too_close_to_tell": 6}}, "TASK against r²SCAN": {"on_each_member's_sign": {"agree": 4, "disagree": 0}, "on_each_pair's_order": {"agree": 0, "disagree": 0, "too_close_to_tell": 6}, "mean_difference": 0.0, "mean_absolute_difference_as_percent_of_the_mean_size": 0.0, "mean_absolute_difference_in_changes_between_members_as_percent_of_their_mean_size": null}, "LAK against r²SCAN": {"on_each_member's_sign": {"agree": 4, "disagree": 0}, "on_each_pair's_order": {"agree": 0, "disagree": 0, "too_close_to_tell": 6}, "mean_difference": 0.0, "mean_absolute_difference_as_percent_of_the_mean_size": 0.0, "mean_absolute_difference_in_changes_between_members_as_percent_of_their_mean_size": null}, "HSE06 against r²SCAN": {"on_each_member's_sign": {"agree": 2, "disagree": 0}, "on_each_pair's_order": {"agree": 0, "disagree": 0, "too_close_to_tell": 1}, "mean_difference": 0.0, "mean_absolute_difference_as_percent_of_the_mean_size": 0.0, "mean_absolute_difference_in_changes_between_members_as_percent_of_their_mean_size": null}}}, {"quantity": "the change in the gap between the host's band edges, at the undoped lattice, in eV", "methods_and_checks": ["Plane-wave PAW calculations in VASP 6.6.1 (our patched build) of ordered supercells with the undoped lattice, on r²SCAN's structures (with rVV10 in a layered host), with no spin–orbit coupling. Our own script unfolds their bands onto the host's. None of these functionals has the carriers' dynamical screening, which narrows a real doped crystal's gap, and only the hybrid has part of their exchange. The gap's narrowing by carriers missed our check: for Si in β-Ga₂O₃ and Zn in GaAs, HSE06 gave only about 12% of that inferred from measurements, and the meta-GGAs about 5%. For 11 isovalent dopants in tetrahedral hosts and In₂O₃, HSE06's change of gap, with the lattice free, always had the measured sign, and a median error of 0.02 eV, or 18% (15 to 34% in the meta-GGAs). It missed our check on the differences between one host's dopants. The array's shape matters. For 147 dopants in two shapes of cell, scaled to one concentration, r²SCAN's change of gap differed by a median of 0.012 eV (28% of it), and for one in ten by over 0.04 eV, or more than its own size. The edges are the host's own, at Γ and at 0.54 of the way from Γ to K, and each is the mean of any states that the dopant splits, at one k-point of the cell. Its own states, a split-off one or another valley may lie further into the gap."], "members": [{"member": "1% of the Se sites (3.2×10²⁰ cm⁻³)", "r²SCAN": -0.028, "TASK": -0.033, "LAK": -0.03}, {"member": "1.56% of the Se sites (5.0×10²⁰ cm⁻³)", "r²SCAN": -0.037, "TASK": -0.046, "LAK": -0.041}, {"member": "2.08% of the Se sites (6.7×10²⁰ cm⁻³)", "HSE06": -0.1, "r²SCAN": -0.054, "TASK": -0.064, "LAK": -0.058}, {"member": "6.25% of the Se sites (2.0×10²¹ cm⁻³)", "HSE06": -0.316, "r²SCAN": -0.209, "TASK": -0.238, "LAK": -0.219}], "agreement": {"margin": 0.01, "all methods": {"on_each_member's_sign": {"agree": 4, "disagree": 0}, "on_each_pair's_order": {"agree": 5, "disagree": 0, "too_close_to_tell": 1}}, "TASK against r²SCAN": {"on_each_member's_sign": {"agree": 4, "disagree": 0}, "on_each_pair's_order": {"agree": 5, "disagree": 0, "too_close_to_tell": 1}, "mean_difference": -0.0133, "mean_absolute_difference_as_percent_of_the_mean_size": 16.2, "mean_absolute_difference_in_changes_between_members_as_percent_of_their_mean_size": 13.0}, "LAK against r²SCAN": {"on_each_member's_sign": {"agree": 4, "disagree": 0}, "on_each_pair's_order": {"agree": 5, "disagree": 0, "too_close_to_tell": 1}, "mean_difference": -0.005, "mean_absolute_difference_as_percent_of_the_mean_size": 6.1, "mean_absolute_difference_in_changes_between_members_as_percent_of_their_mean_size": 4.3}, "HSE06 against r²SCAN": {"on_each_member's_sign": {"agree": 2, "disagree": 0}, "on_each_pair's_order": {"agree": 1, "disagree": 0}, "mean_difference": -0.0765, "mean_absolute_difference_as_percent_of_the_mean_size": 58.2, "mean_absolute_difference_in_changes_between_members_as_percent_of_their_mean_size": 39.4}}}, {"quantity": "the change in the gap once the lattice is free, in eV", "methods_and_checks": ["Plane-wave PAW calculations in VASP 6.6.1 (our patched build) of ordered supercells with the undoped lattice, on r²SCAN's structures (with rVV10 in a layered host), with no spin–orbit coupling. Our own script unfolds their bands onto the host's. None of these functionals has the carriers' dynamical screening, which narrows a real doped crystal's gap, and only the hybrid has part of their exchange. The gap's narrowing by carriers missed our check: for Si in β-Ga₂O₃ and Zn in GaAs, HSE06 gave only about 12% of that inferred from measurements, and the meta-GGAs about 5%. For 11 isovalent dopants in tetrahedral hosts and In₂O₃, HSE06's change of gap, with the lattice free, always had the measured sign, and a median error of 0.02 eV, or 18% (15 to 34% in the meta-GGAs). It missed our check on the differences between one host's dopants. The array's shape matters. For 147 dopants in two shapes of cell, scaled to one concentration, r²SCAN's change of gap differed by a median of 0.012 eV (28% of it), and for one in ten by over 0.04 eV, or more than its own size. The edges are the host's own, at Γ and at 0.54 of the way from Γ to K, and each is the mean of any states that the dopant splits, at one k-point of the cell. Its own states, a split-off one or another valley may lie further into the gap. To that is added the undoped host's change of gap, in r²SCAN+rVV10, under the strain that would free the doped cell."], "members": [{"member": "1% of the Se sites (3.2×10²⁰ cm⁻³)", "r²SCAN": -0.051, "TASK": -0.056, "LAK": -0.053}, {"member": "1.56% of the Se sites (5.0×10²⁰ cm⁻³)", "r²SCAN": -0.072, "TASK": -0.081, "LAK": -0.076}, {"member": "2.08% of the Se sites (6.7×10²⁰ cm⁻³)", "HSE06": -0.144, "r²SCAN": -0.097, "TASK": -0.108, "LAK": -0.102}, {"member": "6.25% of the Se sites (2.0×10²¹ cm⁻³)", "HSE06": -0.397, "r²SCAN": -0.289, "TASK": -0.318, "LAK": -0.299}], "agreement": {"margin": 0.01, "all methods": {"on_each_member's_sign": {"agree": 4, "disagree": 0}, "on_each_pair's_order": {"agree": 6, "disagree": 0}}, "TASK against r²SCAN": {"on_each_member's_sign": {"agree": 4, "disagree": 0}, "on_each_pair's_order": {"agree": 6, "disagree": 0}, "mean_difference": -0.0135, "mean_absolute_difference_as_percent_of_the_mean_size": 10.6, "mean_absolute_difference_in_changes_between_members_as_percent_of_their_mean_size": 10.0}, "LAK against r²SCAN": {"on_each_member's_sign": {"agree": 4, "disagree": 0}, "on_each_pair's_order": {"agree": 6, "disagree": 0}, "mean_difference": -0.00525, "mean_absolute_difference_as_percent_of_the_mean_size": 4.1, "mean_absolute_difference_in_changes_between_members_as_percent_of_their_mean_size": 3.4}, "HSE06 against r²SCAN": {"on_each_member's_sign": {"agree": 2, "disagree": 0}, "on_each_pair's_order": {"agree": 1, "disagree": 0}, "mean_difference": -0.0775, "mean_absolute_difference_as_percent_of_the_mean_size": 40.2, "mean_absolute_difference_in_changes_between_members_as_percent_of_their_mean_size": 31.8}}}, {"quantity": "the Fermi level's depth into the valence band, in eV", "methods_and_checks": ["Plane-wave PAW calculations in VASP 6.6.1 (our patched build) of ordered supercells with the undoped lattice, on r²SCAN's structures (with rVV10 in a layered host), with no spin–orbit coupling. Our own script unfolds their bands onto the host's. The rise of the absorption edge, or of the Fermi level over the valence edge, missed our check: for 10 donors in oxides and GaN, HSE06's was always above the measured one, by a median of 0.24 eV, or 82%, and the meta-GGAs' by 0.23 to 0.29 eV. It had the right order in 39 of the 41 pairs of one lab's samples that differ by over 0.05 eV. Between two shapes of cell, for 120 donors and acceptors in r²SCAN, the dopant's effect on the Fermi level differed by a median of 0.006 eV (2% of its depth), and for one in ten by over 0.04 eV (9%). Its effect on the mass differed by under 4% of the mass for nine in ten. "], "members": [{"member": "1% of the Se sites (3.2×10²⁰ cm⁻³)", "r²SCAN": 0.157, "TASK": 0.166, "LAK": 0.16}, {"member": "1.56% of the Se sites (5.0×10²⁰ cm⁻³)", "r²SCAN": 0.206, "TASK": 0.218, "LAK": 0.211}, {"member": "2.08% of the Se sites (6.7×10²⁰ cm⁻³)", "HSE06": 0.305, "r²SCAN": 0.262, "TASK": 0.277, "LAK": 0.269}], "agreement": {"margin": 0.03, "all methods": {"on_each_member's_sign": {"agree": 3, "disagree": 0}, "on_each_pair's_order": {"agree": 3, "disagree": 0}}, "TASK against r²SCAN": {"on_each_member's_sign": {"agree": 3, "disagree": 0}, "on_each_pair's_order": {"agree": 3, "disagree": 0}, "mean_difference": 0.012, "mean_absolute_difference_as_percent_of_the_mean_size": 5.8, "mean_absolute_difference_in_changes_between_members_as_percent_of_their_mean_size": 5.7}, "LAK against r²SCAN": {"on_each_member's_sign": {"agree": 3, "disagree": 0}, "on_each_pair's_order": {"agree": 3, "disagree": 0}, "mean_difference": 0.005, "mean_absolute_difference_as_percent_of_the_mean_size": 2.4, "mean_absolute_difference_in_changes_between_members_as_percent_of_their_mean_size": 3.8}}}, {"quantity": "the holes' optical mass, in free electron masses", "methods_and_checks": ["Plane-wave PAW calculations in VASP 6.6.1 (our patched build) of ordered supercells with the undoped lattice, on r²SCAN's structures (with rVV10 in a layered host), with no spin–orbit coupling. Our own script unfolds their bands onto the host's. The masses missed our check against measured plasma energies: for 10 pairs of host and dopant, HSE06's median error was 32%, and the meta-GGAs' 19 to 34%. In HSE06, Mo in In₂O₃ got no mass, and counts as a miss. P in Ge was within 1%, Sn in In₂O₃ about 10% too light, C in GaAs 45% too heavy, and Nb in SrTiO₃ 65% too light. Two labs' masses for Al in ZnO themselves differ by a factor of 1.8. Between two shapes of cell, for 120 donors and acceptors in r²SCAN, the dopant's effect on the Fermi level differed by a median of 0.006 eV (2% of its depth), and for one in ten by over 0.04 eV (9%). Its effect on the mass differed by under 4% of the mass for nine in ten."], "members": [{"member": "1% of the Se sites (3.2×10²⁰ cm⁻³)", "r²SCAN": 1.0, "TASK": 0.941, "LAK": 0.982}, {"member": "1.56% of the Se sites (5.0×10²⁰ cm⁻³)", "r²SCAN": 1.04, "TASK": 0.978, "LAK": 1.02}, {"member": "2.08% of the Se sites (6.7×10²⁰ cm⁻³)", "HSE06": 0.889, "r²SCAN": 1.02, "TASK": 0.965, "LAK": 1.0}, {"member": "6.25% of the Se sites (2.0×10²¹ cm⁻³)", "HSE06": 0.968, "r²SCAN": 1.15, "TASK": 1.06, "LAK": 1.12}], "agreement": {"margin": 0.08, "all methods": {"on_each_member's_sign": {"agree": 4, "disagree": 0}, "on_each_pair's_order": {"agree": 2, "disagree": 0, "too_close_to_tell": 4}}, "TASK against r²SCAN": {"on_each_member's_sign": {"agree": 4, "disagree": 0}, "on_each_pair's_order": {"agree": 3, "disagree": 0, "too_close_to_tell": 3}, "mean_difference": -0.0665, "mean_absolute_difference_as_percent_of_the_mean_size": 6.3, "mean_absolute_difference_in_changes_between_members_as_percent_of_their_mean_size": null}, "LAK against r²SCAN": {"on_each_member's_sign": {"agree": 4, "disagree": 0}, "on_each_pair's_order": {"agree": 3, "disagree": 0, "too_close_to_tell": 3}, "mean_difference": -0.022, "mean_absolute_difference_as_percent_of_the_mean_size": 2.1, "mean_absolute_difference_in_changes_between_members_as_percent_of_their_mean_size": null}, "HSE06 against r²SCAN": {"on_each_member's_sign": {"agree": 2, "disagree": 0}, "on_each_pair's_order": {"agree": 0, "disagree": 0, "too_close_to_tell": 1}, "mean_difference": -0.156, "mean_absolute_difference_as_percent_of_the_mean_size": 14.4, "mean_absolute_difference_in_changes_between_members_as_percent_of_their_mean_size": 39.2}}}, {"quantity": "the holes' optical mass over that of the undoped host's rigid bands with as many, less one, in %", "methods_and_checks": ["Plane-wave PAW calculations in VASP 6.6.1 (our patched build) of ordered supercells with the undoped lattice, on r²SCAN's structures (with rVV10 in a layered host), with no spin–orbit coupling. Our own script unfolds their bands onto the host's. Between two shapes of cell, for 120 donors and acceptors in r²SCAN, the dopant's effect on the Fermi level differed by a median of 0.006 eV (2% of its depth), and for one in ten by over 0.04 eV (9%). Its effect on the mass differed by under 4% of the mass for nine in ten."], "members": [{"member": "1% of the Se sites (3.2×10²⁰ cm⁻³)", "r²SCAN": 6.0, "TASK": 5.0, "LAK": 5.0}, {"member": "1.56% of the Se sites (5.0×10²⁰ cm⁻³)", "r²SCAN": 8.0, "TASK": 7.0, "LAK": 7.0}, {"member": "2.08% of the Se sites (6.7×10²⁰ cm⁻³)", "HSE06": 0.0, "r²SCAN": 4.0, "TASK": 4.0, "LAK": 4.0}, {"member": "6.25% of the Se sites (2.0×10²¹ cm⁻³)", "HSE06": 0.0, "r²SCAN": 10.0, "TASK": 5.0, "LAK": 7.0}], "agreement": {"margin": 8.0, "all methods": {"on_each_member's_sign": {"agree": 0, "disagree": 0, "too_close_to_tell": 4}, "on_each_pair's_order": {"agree": 0, "disagree": 0, "too_close_to_tell": 6}}, "TASK against r²SCAN": {"on_each_member's_sign": {"agree": 0, "disagree": 0, "too_close_to_tell": 4}, "on_each_pair's_order": {"agree": 0, "disagree": 0, "too_close_to_tell": 6}, "mean_difference": -1.75, "mean_absolute_difference_as_percent_of_the_mean_size": null, "mean_absolute_difference_in_changes_between_members_as_percent_of_their_mean_size": null}, "LAK against r²SCAN": {"on_each_member's_sign": {"agree": 0, "disagree": 0, "too_close_to_tell": 4}, "on_each_pair's_order": {"agree": 0, "disagree": 0, "too_close_to_tell": 6}, "mean_difference": -1.25, "mean_absolute_difference_as_percent_of_the_mean_size": null, "mean_absolute_difference_in_changes_between_members_as_percent_of_their_mean_size": null}, "HSE06 against r²SCAN": {"on_each_member's_sign": {"agree": 0, "disagree": 0, "too_close_to_tell": 2}, "on_each_pair's_order": {"agree": 0, "disagree": 0, "too_close_to_tell": 1}, "mean_difference": -7.0, "mean_absolute_difference_as_percent_of_the_mean_size": null, "mean_absolute_difference_in_changes_between_members_as_percent_of_their_mean_size": null}}}, {"quantity": "the lattice's mean linear strain over the dopants' density, in Å³", "methods_and_checks": [{"for": ["1% of the Se sites (3.2×10²⁰ cm⁻³)"], "about": "r²SCAN+rVV10 in VASP 6.6.1 (our patched build): the stress of an ordered supercell, relaxed at the undoped lattice, over the host's stiffness. Against measured lattices, for 17 dopants in Si, Ge, diamond, GaAs, GaSb and two oxides, the median error in the strain over the dopants' density was 0.25 Å³, or 9%, with every sign right, which passed our check. In those oxides, Nb's in SrTiO₃ was 1% too large, and Sn's in In₂O₃ 37% too small. It has no layered host."}, {"for": ["1.56% of the Se sites (5.0×10²⁰ cm⁻³)", "2.08% of the Se sites (6.7×10²⁰ cm⁻³)", "6.25% of the Se sites (2.0×10²¹ cm⁻³)"], "about": "r²SCAN+rVV10 in VASP 6.6.1 (our patched build): the stress of an ordered supercell, relaxed at the undoped lattice, over the host's stiffness. Against measured lattices, for 17 dopants in Si, Ge, diamond, GaAs, GaSb and two oxides, the median error in the strain over the dopants' density was 0.25 Å³, or 9%, with every sign right, which passed our check. In those oxides, Nb's in SrTiO₃ was 1% too large, and Sn's in In₂O₃ 37% too small. It has no layered host. "}], "members": [{"member": "1% of the Se sites (3.2×10²⁰ cm⁻³)", "r²SCAN+rVV10": -2.6}, {"member": "1.56% of the Se sites (5.0×10²⁰ cm⁻³)", "r²SCAN+rVV10": -2.53}, {"member": "2.08% of the Se sites (6.7×10²⁰ cm⁻³)", "r²SCAN+rVV10": -2.38}, {"member": "6.25% of the Se sites (2.0×10²¹ cm⁻³)", "r²SCAN+rVV10": -1.52}]}, {"quantity": "the strain across c over the dopants' density, in Å³", "methods_and_checks": [{"for": ["1% of the Se sites (3.2×10²⁰ cm⁻³)"], "about": "r²SCAN+rVV10 in VASP 6.6.1 (our patched build): the stress of an ordered supercell, relaxed at the undoped lattice, over the host's stiffness. Against measured lattices, for 17 dopants in Si, Ge, diamond, GaAs, GaSb and two oxides, the median error in the strain over the dopants' density was 0.25 Å³, or 9%, with every sign right, which passed our check. In those oxides, Nb's in SrTiO₃ was 1% too large, and Sn's in In₂O₃ 37% too small. It has no layered host."}, {"for": ["1.56% of the Se sites (5.0×10²⁰ cm⁻³)", "2.08% of the Se sites (6.7×10²⁰ cm⁻³)", "6.25% of the Se sites (2.0×10²¹ cm⁻³)"], "about": "r²SCAN+rVV10 in VASP 6.6.1 (our patched build): the stress of an ordered supercell, relaxed at the undoped lattice, over the host's stiffness. Against measured lattices, for 17 dopants in Si, Ge, diamond, GaAs, GaSb and two oxides, the median error in the strain over the dopants' density was 0.25 Å³, or 9%, with every sign right, which passed our check. In those oxides, Nb's in SrTiO₃ was 1% too large, and Sn's in In₂O₃ 37% too small. It has no layered host. "}], "members": [{"member": "1% of the Se sites (3.2×10²⁰ cm⁻³)", "r²SCAN+rVV10": 2.75}, {"member": "1.56% of the Se sites (5.0×10²⁰ cm⁻³)", "r²SCAN+rVV10": 2.68}, {"member": "2.08% of the Se sites (6.7×10²⁰ cm⁻³)", "r²SCAN+rVV10": 2.54}, {"member": "6.25% of the Se sites (2.0×10²¹ cm⁻³)", "r²SCAN+rVV10": 1.48}]}, {"quantity": "the strain along c over the dopants' density, in Å³", "methods_and_checks": [{"for": ["1% of the Se sites (3.2×10²⁰ cm⁻³)"], "about": "r²SCAN+rVV10 in VASP 6.6.1 (our patched build): the stress of an ordered supercell, relaxed at the undoped lattice, over the host's stiffness. Against measured lattices, for 17 dopants in Si, Ge, diamond, GaAs, GaSb and two oxides, the median error in the strain over the dopants' density was 0.25 Å³, or 9%, with every sign right, which passed our check. In those oxides, Nb's in SrTiO₃ was 1% too large, and Sn's in In₂O₃ 37% too small. It has no layered host."}, {"for": ["1.56% of the Se sites (5.0×10²⁰ cm⁻³)", "2.08% of the Se sites (6.7×10²⁰ cm⁻³)", "6.25% of the Se sites (2.0×10²¹ cm⁻³)"], "about": "r²SCAN+rVV10 in VASP 6.6.1 (our patched build): the stress of an ordered supercell, relaxed at the undoped lattice, over the host's stiffness. Against measured lattices, for 17 dopants in Si, Ge, diamond, GaAs, GaSb and two oxides, the median error in the strain over the dopants' density was 0.25 Å³, or 9%, with every sign right, which passed our check. In those oxides, Nb's in SrTiO₃ was 1% too large, and Sn's in In₂O₃ 37% too small. It has no layered host. "}], "members": [{"member": "1% of the Se sites (3.2×10²⁰ cm⁻³)", "r²SCAN+rVV10": -13.29}, {"member": "1.56% of the Se sites (5.0×10²⁰ cm⁻³)", "r²SCAN+rVV10": -12.96}, {"member": "2.08% of the Se sites (6.7×10²⁰ cm⁻³)", "r²SCAN+rVV10": -12.21}, {"member": "6.25% of the Se sites (2.0×10²¹ cm⁻³)", "r²SCAN+rVV10": -7.5}]}]}